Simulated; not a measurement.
{"formula": "Pr5Tl3", "space_group": "I4/mcm", "property": "surface energy and work function", "of": {"face": "(1 0 0)", "termination": "Pr, with Tl at 0.73 Å beneath it as cut"}, "method": {"name": "r²SCAN on a slab", "program": "our DFT code", "known_error": "In our r²SCAN tests on four faces of Fe and Ni, work functions were 0.25 to 1.0 eV too low, and Fe's mean surface energy matched measurement; other magnets' are untested."}, "notes": ["The slab was started in the crystal's magnetic order, and no other was tried at the face.", "The surface stress is rough: in our test on one face of a metal, it went from 0.8 to 1.9 N/m with the mesh and the thickness.", "The cut breaks 19.9 Pr–Tl (3.30 to 3.66 Å) and 14.9 Pr–Pr (3.52 to 4.07 Å) bonds per nm², for the two new faces together.", "The slab is bare and stoichiometric. A learned potential (PET-OMat) chose its cut and starting positions, from which r²SCAN relaxed it. A reconstruction may have been missed, and no other thickness was tried.", "The values leave out spin–orbit coupling.", "The remaining notes are on the crystal's structure and ground state.", "Pr is calculated as trivalent, with its 4f electrons held in the core, so their moment and levels are left out. Its PAW file is pslibrary's, regenerated with an added f projector that was set by agreement with VASP.", "The ground state's values with spin–orbit coupling are our DFT code's without it, plus the changes that VASP finds in r²SCAN, since our DFT code can't add it with our PAW files that hold 4f electrons in the core."], "caution": "The crystal's structure or ground state is in some doubt; see the notes after the results.", "structure": {"cell": {"a": 12.682, "c": 6.351}, "sites": [["Pr", "4b", 0, 0.5, 0.25], ["Pr", "16k", 0.0865, 0.2172, 0], ["Tl", "4a", 0, 0, 0.25], ["Tl", "8h", 0.1599, 0.6599, 0]], "relaxed_in": "r²SCAN", "starting_structure": "a calculated one from the Materials Project", "slab": {"atoms": 32, "thickness_A": 12.7, "surface_cell": {"a": 6.35, "b": 12.68, "gamma": 90.0}}}, "values": {"surface_energy_J_per_m2": 0.99, "work_function_eV": 3.29, "tensile_surface_stress_averaged_over_directions_N_per_m": -0.3, "outer_atoms_move_out_from_slab_middle_A": {"Pr": -0.28}}, "ground_state": {"method": "r²SCAN", "program": "our DFT code", "energy_above_hull_meV_per_atom": 0, "magnetic_order_without_4f_moments": "ferrimagnetic", "kind_of_order_is_decided_in_this_method": false}, "notes_on_the_results": {"notes": ["The remaining notes are on the crystal's structure and ground state.", "The magnetic order is undecided, since the lowest states are too close to rank with confidence. DFT often gives a metal weak moments, outside its 4f shells, that the real one lacks, so this one's may not be real. In the real crystal, ordered 4f spins can induce such weak moments, and set their order."]}, "run_times": {"this_property": ["The learned potential PET-OMat, first guess at the structure, which DFT may not use (16 atoms): 11 s on 4 vCPUs (AMD EPYC).", "The learned potential PET-OMat, screening and relaxations of candidate slabs, 3 runs (at most 96 atoms): from 66 s (1 face) to 3.7 min (12 faces) on 16 vCPUs (Intel Xeon), summing to 6.4 min.", "Our DFT code, r²SCAN relaxation in a fixed cell, 4 runs (spin-polarised, cell with vacuum): from 5.0 min (32 atoms, 18 k-points, 6 steps) to 19 min (64 atoms, 18 k-points, 5 steps) on 16 vCPUs (Intel Xeon), summing to 52 min.", "Our DFT code, r²SCAN single point, 8 runs (spin-polarised): from 5.3 min (32 atoms, 45 k-points, cell with vacuum) to 44 min (64 atoms, 36 k-points, cell with vacuum) on 16 vCPUs (Intel Xeon), summing to 1.9 h.", "Together these used 47 vCPU-hours.", "These runs were for 4 cuts of its faces together."]}}